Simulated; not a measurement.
{"formula": "Co3Si", "space_group": "I4/mcm", "property": "magnetic moments under pressure", "method": {"name": "r²SCAN, from cells of slightly less and more volume with the shape and atoms relaxed, at 0 K", "program": "dft", "known_error": "In our tests of r²SCAN on three strongly magnetic metals, the net moment's fall with pressure was within 12% of the measured one in two of them, but three times too small in YFe₂, and in 29 crystals whose d ln m/d ln V was 1 or more, another meta-GGA found no magnetic order in half, and typically differed by a factor of two in the rest."}, "notes": ["The remaining notes are on the crystal's structure and ground state.", "r²SCAN puts the magnetic metals Cr, Fe and Co too low in energy beside many of their compounds, so one that has been made can seem unstable, most of all where that element is among its competing phases.", "r²SCAN can give a metal moments that are too large, or that the real one lacks, and can choose the wrong order."], "caution": "Some of these results are doubtful; see the notes after them.", "values": {"log_moment_slope_with_log_volume": null, "hydrostatic_bulk_modulus_GPa": null}, "structure": {"cell": {"a": 4.777, "c": 7.423}, "sites": [["Co", "4a", 0, 0, 0.25], ["Co", "8h", 0.213, 0.713, 0], ["Si", "4b", 0, 0.5, 0.25]], "relaxed_in": "r²SCAN", "starting_structure": "a calculated one from the Alexandria database"}, "ground_state": {"method": "r²SCAN", "program": "dft", "energy_above_hull_meV_per_atom": 107, "magnetic_order": "ferrimagnetic", "kind_of_order_is_decided_in_this_method": false}, "notes_on_the_results": {"notes": ["Under pressure the cell has a strain that costs next to nothing, so no slope is given.", "Its elastic constants didn't settle whether the structure is mechanically stable, and these results are for it with its symmetry kept.", "The remaining notes are on the crystal's structure and ground state.", "The crystal lies 107 meV per atom above another structure of this formula, one built by analogy with a form of Fe₃Si, in space group Fm-3m.", "The magnetic order is undecided, since the lowest states are too close to rank with confidence.", "In its magnetic order, a distortion shifts atoms by up to 0.02 Å, which is averaged out in the structure that is given."]}, "run_times": {"this_property": ["r²SCAN relaxation in a fixed cell, 3 runs (16 atoms, 512 k-points, spin-polarised): from 29 s (5 steps) to 2.8 min (11 steps) on 16 vCPUs, summing to 4.6 min."]}}